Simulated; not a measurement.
{"formula": "CaScTiPt2", "space_group": "I-4m2", "property": "optical response and colour of a metal", "method": {"name": "r²SCAN", "program": "dft", "known_error": "In our tests on 21 metals, its reflectance near 633 nm missed the measured one by 4 percentage points in the median, but by 19 to 28 in copper, TiN and AuAl₂, and in an earlier test by 38 in VN."}, "notes": ["The spectrum is that of independent particles, without local fields or spin–orbit coupling. The free electrons' damping isn't calculated, but taken as 0.1 eV. The transitions between bands are smeared by 0.1 eV, and their lifetimes, which would smooth peaks and dips, are left out.", "A reflectance is a flat surface's at normal incidence, and the colour is that of its mirror reflection in daylight. They and ε are means over polarisations. The film is free-standing and has that mean ε, and the sunlight is AM1.5G. The sphere is far smaller than the wavelength, and a value for a range is a mean over photon energy.", "The lowest plasmon is taken as the first energy at which ε₁ rises through zero with an ε₂ under 2, or under 5 if that zero is sharp. The strongest peak of energy loss can lie far higher. Over 8 eV ε₁ often grazes zero, so the plasmon can be many eV wide, and another zero could have counted. Its energy hasn't been tested against measurement."], "structure": {"cell": {"a": 4.407, "c": 10.919}, "sites": [["Ca", "2a", 0, 0, 0], ["Sc", "2c", 0, 0.5, 0.25], ["Ti", "2d", 0, 0.5, 0.75], ["Pt", "4e", 0, 0, 0.3799]], "relaxed_in": "r²SCAN", "starting_structure": "a calculated one from the Alexandria database"}, "values": {"unscreened_plasma_energy_of_free_electrons_eV": 2.91, "polarisation_of_plasmon_and_onset": "none, as they are those of the mean ε", "lowest_plasmon_eV": 11.71, "interband_onset_eV": null, "reflectance_percent": {"450 nm": 36, "550 nm": 44, "633 nm": 48, "650 nm": 47}, "permittivity_at_633_nm": {"ε1": 1.7, "ε2": 16}, "interband_ε2": {"0.5 eV": 63, "0.75 eV": 38, "1 eV": 21, "1.25 eV": 16, "1.5 eV": 14, "2 eV": 15, "3 eV": 8.1, "5 eV": 9.5}, "colour_CIELAB": {"L*": 73, "a*": 0, "b*": 9, "C*": 9}, "sunlight_absorbed_by_an_opaque_piece_percent": 51, "daylight_through_a_10_nm_film_percent": 34, "width_of_hyperbolic_range_eV": 0.0, "absorption_of_a_small_sphere_in_water_um2_per_um3": {"400 to 700 nm": 20, "700 to 1350 nm": 7.7}, "mean_interband_ε2_from_800_to_2500_nm": 27}, "ground_state": {"method": "r²SCAN", "program": "dft", "energy_above_hull_meV_per_atom": 57, "magnetic_order": "none"}, "notes_on_the_results": {"notes": ["The mean ε₁ first rises through zero at 1.39 eV, but with an ε₂ of 15 that is too damped to count as a plasmon. The lowest zero that is sharp, or has little loss, is the plasmon at 11.71 eV.", "Up to 8 eV, the mean ε₂ of the transitions between bands has a local peak of 12 at 4.2 eV. It is already over 1 at 0.3 eV, the lowest energy that is looked at, so no onset is given. A clear window, in which it stays under 1 just above the plasmon, is looked for only where the plasmon lies under 5 eV.", "The absorption of a small sphere of it in water has no strong, clear peak between 0.5 and 5 eV, but rises to 48 μm² per μm³ by 5 eV. The sphere's plasmon needs ε₁ near −3.5 and a small ε₂.", "From 4.09 eV to 5.41 eV, ε₁ is negative for one polarisation and positive for another, and that is the widest of several such stretches. But to count as hyperbolic it has to be larger in size than ε₂ in both, and no such range is 0.05 eV wide. Within that stretch it comes nearest at 4.92 eV, where ε is 2.5 + 10i across c and −2.1 + 8.1i along c."]}, "run_times": {"this_property": ["r²SCAN single point with independent-particle optics (5 atoms, 576 k-points, 91 bands, k·p interpolation between the k-points): 61 s on 4 vCPUs (AMD EPYC)."]}}